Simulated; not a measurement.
{"formula": "MgP", "space_group": "P4_2/mnm", "property": "band gap", "method": {"name": "HSE06, without phonons or spin–orbit coupling, but for the values that name the coupling", "program": "dft", "known_error": "In our tests on 150 semiconductors to which it gave 1 to 4 eV, HSE06 missed the measured gap by 0.3 eV on average, and was up to about 1 eV too narrow in ionic ones."}, "notes": ["HSE06's band edges were sought on its k-mesh, at points where the ground state's bands lie at or near their edges, and where its own levels pointed to a narrower gap. So a place that symmetry doesn't fix is usually taken from those bands, and is only rough.", "Coordinates of k are in the reciprocal axes of the conventional cell."], "structure": {"cell": {"a": 5.305, "c": 6.412}, "sites": [["Mg", "4d", 0, 0.5, 0.25], ["P", "4f", 0.1488, 0.1488, 0]], "relaxed_in": "r²SCAN", "starting_structure": "a calculated one from the Alexandria database"}, "values": {"band_gap_eV": 1.34, "gap_type": "indirect", "valence_top_at": "A", "conduction_bottom_at": "near k = (0.25, 0.25, 0)", "least_direct_gap_eV": 2.1, "least_direct_gap_at": "near k = (0.32, 0.32, 0)", "band_gap_with_spin_orbit_eV": 1.34}, "ground_state": {"method": "r²SCAN", "program": "dft", "energy_above_hull_meV_per_atom": 76, "band_gap_eV": 0.9, "magnetic_order": "none"}, "notes_on_the_results": {"notes": ["Spin–orbit coupling doesn't change the gap in r²SCAN on this structure, and so is taken not to change HSE06's."]}, "run_times": {"this_property": ["HSE06 single point with band energies (8 atoms, 5×5×5 k-mesh, bands at 5 k-points): 14 s on 16 vCPUs (AMD EPYC).", "r²SCAN+SOC single point with band energies (8 atoms, 54 k-points, with a search for the band edges over many further k-points): 6 s on 16 vCPUs (AMD EPYC).", "Together these used 5.3 vCPU-minutes.", "Of these, the runs added for a study of the band edges with spin–orbit coupling (methods run: r²SCAN+SOC) used 96 vCPU-seconds.", "A calculation may also rest on runs that weren't added for it."]}}